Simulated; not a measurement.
{"formula": "YZrIr4", "space_group": "F-43m", "property": "Mössbauer parameters", "of": {"nucleus": "193Ir"}, "method": {"name": "r²SCAN", "program": "dft", "known_error": "These runs use's own PAW data, which differ from the ground state's."}, "notes": ["Spin–orbit coupling is left out, which can move the gradients at and beside Ir. In our tests it moved some heavy elements' by next to nothing, and Bi's in Bi₂Se₃ by over half."], "structure": {"cell": {"a": 7.46}, "sites": [["Y", "4a", 0, 0, 0], ["Zr", "4c", 0.25, 0.25, 0.25], ["Ir", "16e", 0.6251, 0.6251, 0.6251]], "relaxed_in": "r²SCAN", "starting_structure": "a calculated one from the Alexandria database"}, "values": {"sites": {"Ir": {"isomer_shift_mm_per_s": 1.01, "quadrupole_splitting_mm_per_s": -3.38, "Vzz_1e21_V_per_m2": -21.9, "asymmetry": 0, "Vzz_axis": "along ⟨111⟩"}}}, "ground_state": {"method": "r²SCAN", "program": "dft", "energy_above_hull_meV_per_atom": 81, "magnetic_order": "none"}, "notes_on_the_results": {"notes": ["The parameters are for atoms at rest. Velocities are for the γ ray of 73 keV. The splitting has the sign of eQVzz, for the ground level's tabulated quadrupole moment Q of +751 mb (Stone, IAEA, INDC(NDS)-0833, 2021).", "By Löwdin's projections in the DFT code, Ir's d orbitals hold 7.96 electrons, and dxy + dx²−y² − (dxz + dyz)/2 − dz² is +0.21, with z along the axis of Vzz. These counts move charge from anions to cations, so they compare only between sites with like neighbours, and to about 0.03 electron. A positive imbalance makes Vzz more positive, but uneven p orbitals, which aren't counted, often outweigh it.", "The isomer shift is against Ir metal, from the density at the nucleus by a straight line that is fitted to the measured shifts of 7 sites. So few sites make the known error itself unsure, and five of them are complex ions, which we calculated in salts of our own choice."]}, "run_times": {"this_property": ["r²SCAN single point with electric field gradients (6 atoms, 16×16×16 k-mesh): 25 s on 4 vCPUs (Intel Xeon).", "r²SCAN single point with electric field gradients on a coarser k-mesh as a check (6 atoms, 12×12×12 k-mesh): 9 s on 4 vCPUs (AMD EPYC).", "r²SCAN single point (6 atoms, 1,024 k-points): 22 s on 4 vCPUs (Intel Xeon).", "Together these used 3.7 vCPU-minutes."]}}